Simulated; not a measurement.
{"formula": "CeGa3(BO3)4", "space_group": "R32", "property": "band gap", "method": {"name": "HSE06, without phonons or spin–orbit coupling", "program": "dft", "known_error": "We have no test on such magnets, and in our tests on 44 magnetic insulators of 3d metals HSE06 missed the measured gap by 0.7 eV on average."}, "notes": ["The least direct gap is taken within one spin.", "HSE06's band edges were sought on its k-mesh, at points where the ground state's bands lie at or near their edges, and where its own levels pointed to a narrower gap. So a place that symmetry doesn't fix is usually taken from those bands, and is only rough.", "Coordinates of k are in the reciprocal axes of the conventional cell.", "The remaining notes are on the crystal's structure and ground state.", "r²SCAN+U can choose the wrong magnetic order, or give one to a crystal that really has none."], "caution": "The crystal's structure or ground state is in some doubt; see the notes after the results.", "structure": {"cell": {"a": 9.516, "c": 7.538}, "sites": [["Ce", "3a", 0, 0, 0], ["Ga", "9d", 0.5529, 0, 0], ["B", "3b", 0, 0, 0.5], ["B", "9e", 0.4437, 0, 0.5], ["O", "9e", 0.5895, 0, 0.5], ["O", "9e", 0.8544, 0, 0.5], ["O", "18f", 0.029, 0.2172, 0.189]], "relaxed_in": "r²SCAN+U (U = 1 eV on Ce)", "starting_structure": "a calculated one from the Alexandria database"}, "values": {"band_gap_eV": 4.58, "gap_type": "indirect", "valence_top_at": "Γ", "conduction_bottom_at": "near k = (0, 0, 0.5)", "least_direct_gap_eV": 4.61, "least_direct_gap_at": "near k = (0, 0, 0.43)", "sizes_of_the_largest_moments_within_atomic_spheres_μB": {"Ce": 0.94}}, "ground_state": {"method": "r²SCAN+U", "program": "dft", "energy_above_hull_meV_per_atom": 7, "band_gap_eV": 2.04, "magnetic_order": "ferromagnetic", "kind_of_order_is_decided_in_this_method": false}, "notes_on_the_results": {"notes": ["Both edges belong to the majority spin.", "The remaining notes are on the crystal's structure and ground state.", "The magnetic order is undecided, since the lowest states are too close to rank with confidence."]}, "run_times": {"this_property": ["HSE06 single point with band energies (20 atoms, 54 k-points, bands at 3 k-points, spin-polarised): 89 s on 16 vCPUs (AMD EPYC)."]}}